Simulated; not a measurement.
{"film": "amorphous In–Ga oxide (In:Ga = 1:2)", "defect": "one H in an oxygen vacancy", "method": "Plane-wave PAW DFT in VASP 6.6.1, with the potentials In_d, Ga_d_GW, Zn, O and H, at 450 eV, in a periodic amorphous cell of about 72 metal atoms, made self-consistent at the one k-point (¼, ¼, ¼). Each run begins with a rough one in PBEsol, which in a charged cell gives a BRMIX warning, as it starts from neutral atoms. Every run is a single point at a structure that r²SCAN relaxed in our DFT code, in a cell that a learned potential had quenched. A defect's structure is a minimum from a search about one site. It needn't be the lowest there, nor its charge the stable one. The cell has one defect for about 100 O, and a uniform background cancels any charge. Its O are matched to the perfect film's by the least movement, which also names any vacant site, and a distance from the defect is from the nearest of that site and its H. r²SCAN and LAK are meta-GGAs, and HSE06 is a screened hybrid. A quadrupole coupling, as NMR sees it, is C_Q = eQV_zz/h, where V_zz is the largest principal value in size of the electric field gradient at the nucleus, with the atoms at rest and no spin. η is that tensor's asymmetry, from 0 to 1, and near 1 the sign of C_Q means little. Q is 2.85783 for ²H, −25.58 for ¹⁷O, 772 for ¹¹⁵In, 107 for ⁷¹Ga and 122 for ⁶⁷Zn, in mb (Pyykkö, Mol. Phys. 116, 1328, 2018), the last good to 8%. The cores are frozen, so their polarisation is left out. The atoms described are any H, any hydroxyl's O, the nearest metal to any H on metal and, where electrons are trapped, the nearby metal or pair of metals whose spheres gain most s electrons in r²SCAN. Beside an H, those must also match the metals that hold the electrons in our DFT code. If that leaves no O or no metal, the most changed one is added, which is that within 4 Å whose 1s level the defect moves most, up or down. In, Ga and Zn count as bonded to O within 2.65, 2.35 and 2.5 Å, and to H within 2.45, 2.2 and 2.25, and H to O within 1.3.", "film's_making": "The film is modelled by 8 cubic, periodic and stoichiometric cells of 180 atoms, with no surface and no hydrogen of their own. A learned potential cooled each from a melt, at 10 K/ps from 1,900 to 700 K, at no pressure. r²SCAN relaxed the cells to zero pressure, though a cube keeps a shear stress of about 1 GPa, and aged them: it put a vacancy (neutral, and +2) or a proton at each O, or a hydride beside each metal atom, relaxed, undid that and relaxed again, and kept any form that was over 0.04 eV lower with no O–O or metal–metal bond. A wider search can still find lower ones. A sputtered or ALD film isn't made so, and its structure may differ.", "known_errors": "Against PySCF's r²SCAN with all electrons in 11 small molecules, the gradients at In, Ga and Zn were on average 10 to 12% too small with the usual potentials, and 2 to 4% with semicore ones, which free the next s and p shells. With either they were about 4% too small at O, and 3% too large at H. In four cells of amorphous InGaZnO₄, semicore potentials raised In's by 10%, Ga's by 9% and Zn's by 4%. No value here is corrected for that. In five defects' cells with the usual potentials, a cutoff of 600 eV or four k-points moved an element's in r²SCAN by under 1% on average. No larger cell was tried, and no second code has repeated a film.", "lab_check": "Against seven measured couplings of Zn, Ga and O in crystalline oxides and hydroxides, r²SCAN's median miss was 20%, which misses our bar of 15%, LAK's 20% and HSE06's 18%. r²SCAN's were 20 to 26% too small at three Ga, 43% at the one Zn, and up to 17% too large at three O. With semicore potentials, which we tried afterwards, its median miss was 18%. We found none at In or H, or in a film.", "series": "Quadrupole couplings: single H atoms in oxygen vacancies in amorphous In–Ga oxide (In:Ga = 1:2)", "cell": {"name": "cell 6, site 135", "atoms_with_no_defect": "In24 Ga48 O108", "side_Å": 13.07, "film's_density_g/cm³": 5.82}, "charge": "+1", "hydrogen_is": "H on metal", "metals_about_the_vacant_site_in_the_perfect_film": "Ga3", "atoms_within_4_Å_of_the_defect_or_described_below,_by_their_numbers_in_this_cell,_xyz_in_Å": "the vacant site: -0.68 -0.25 -0.21; H 179: 0.00 0.00 0.00; Ga 31: -0.34 -0.77 1.31; O 171: -2.10 1.35 1.00; O 108: -1.81 -1.96 1.28; In 5: 1.36 2.06 -0.63; O 157: -1.66 -1.05 -2.56; O 105: 1.29 -1.35 1.96; O 123: -0.66 2.48 -1.09; Ga 69: -0.12 -2.09 -2.24; O 150: 1.39 -1.05 -2.20; O 130: -0.14 -3.04 -0.63; Ga 54: -3.27 1.04 -0.33; O 142: 0.64 2.66 1.27; O 72: 2.96 0.91 0.31; Ga 30: 2.83 -0.84 1.05; O 98: -1.02 -0.08 2.99; O 113: -4.05 -0.60 -0.72; Ga 27: -2.08 -3.42 0.20; Ga 57: -3.33 -1.70 -2.07; O 95: 1.74 1.97 -2.73; O 129: -3.29 1.81 -2.02; In 16: -1.40 3.47 0.67; Ga 50: -1.63 2.62 -2.57; Ga 41: -1.98 1.70 2.86; In 13: -2.78 -1.29 3.02", "nuclei": [{"nucleus": "²H of atom 179", "is": "an H on metal", "neighbours_(and_how_many_O_each_metal_has)": "Ga at 1.56 Å (3 O); nearest O at 2.69 and 2.71 Å", "C_Q_MHz": {"r²SCAN": 0.078, "LAK": 0.081, "HSE06": 0.079}, "η": {"r²SCAN": 0.1, "LAK": 0.09, "HSE06": 0.1}}, {"nucleus": "¹⁷O of atom 123", "is": "the most changed O within 4 Å", "neighbours_(and_how_many_O_each_metal_has)": "Ga at 1.78 Å (4 O), In at 2.11 Å (5 O), In at 2.15 Å (6 O)", "from_the_defect_Å": 2.78, "in_the_perfect_film": "Ga at 1.82 Å (4 O), In at 2.17 Å (5 O), Ga at 2.17 Å (5 O), In at 2.29 Å (6 O)", "moved_from_there_Å": 0.23, "in_the_perfect_film_in_r²SCAN": {"C_Q_MHz": -2.4, "η": 0.68}, "C_Q_MHz": {"r²SCAN": 4.79, "LAK": 4.41, "HSE06": 5.01}, "η": {"r²SCAN": 0.76, "LAK": 0.78, "HSE06": 0.74}}, {"nucleus": "⁷¹Ga of atom 31", "is": "the nearest metal to an H on metal", "neighbours": "O at 1.85, 1.89 and 1.94 Å; H at 1.56 Å; nearest metal In at 3.02 Å", "from_the_defect_Å": 1.56, "in_the_perfect_film": "O at 1.80, 1.85, 1.86 and 1.90 Å; nearest metal In at 2.97 Å", "moved_from_there_Å": 0.31, "in_the_perfect_film_in_r²SCAN": {"C_Q_MHz": 22.0, "η": 0.85}, "C_Q_MHz": {"r²SCAN": 30.0, "LAK": 29.9, "HSE06": 30.7}, "η": {"r²SCAN": 0.73, "LAK": 0.73, "HSE06": 0.73}}], "other_atoms_within_4_Å": {"columns": "the atom (and its neighbours), its distance from the defect in Å, C_Q in MHz in the perfect film in r²SCAN, the same here in r²SCAN, LAK and HSE06, and η here in r²SCAN", "rows": ["O 171 (InGa2) 2.46 -5.41 -6.11 -5.91 -6.23 0.54", "O 108 (InGa2) 2.53 4.74 4.90 4.44 5.20 0.50", "In 5 (5 O) 2.55 336 334 332 352 0.43", "O 157 (InGa2) 2.66 5.02 5.06 4.75 5.24 0.75", "O 105 (InGa2) 2.71 4.99 4.40 4.09 4.62 0.26", "Ga 69 (4 O) 2.79 19.5 13.2 13.2 13.8 0.61", "O 150 (In2Ga) 2.80 -4.05 -4.02 -3.82 -4.17 0.90", "O 130 (Ga3) 2.88 -4.84 5.20 4.90 5.38 0.75", "Ga 54 (4 O, was 5 O) 2.89 -12.2 -26.0 -26.2 -27.1 0.91", "O 142 (In3) 3.01 5.79 5.70 5.28 5.96 0.59", "O 72 (InGa2) 3.11 6.24 6.26 5.87 6.51 0.20", "Ga 30 (4 O) 3.13 -16.4 17.4 -17.4 -18.0 1.00", "O 98 (In2Ga2) 3.16 -1.79 1.78 1.68 1.90 0.94", "O 113 (Ga3) 3.43 5.43 5.38 5.03 5.59 0.36", "Ga 27 (5 O) 3.49 16.0 17.4 17.8 17.9 0.59", "Ga 57 (4 O) 3.54 17.0 -16.6 -16.7 -17.4 0.92", "O 95 (In2Ga) 3.79 5.46 5.66 5.26 5.89 0.07", "O 129 (Ga3) 3.79 5.10 6.00 5.72 6.14 0.45", "In 16 (6 O) 3.80 -201 -149 -147 -156 0.99", "Ga 50 (4 O) 3.84 22.2 21.9 22.1 22.7 0.74", "Ga 41 (5 O) 3.87 12.6 11.9 11.9 12.2 0.23", "In 13 (5 O) 3.99 -299 303 300 319 0.93"]}, "run_times": ["r²SCAN ground state, with core levels and field gradients, in VASP, 2 runs (180 atoms): 615 to 742 s each on 16 vCPUs (AMD EPYC, Intel Xeon).", "LAK ground state, with core levels and field gradients, in VASP (180 atoms): 804 s on 16 vCPUs (AMD EPYC).", "HSE06 ground state, with core levels and field gradients, in VASP (180 atoms): 3,286 s on 16 vCPUs (Intel Xeon)."]}